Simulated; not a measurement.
{"formula": "Co5Ni4Ir", "space_group": "P1", "property": "plasma frequency and Fermi velocity", "method": {"name": "r²SCAN", "program": "The DFT code and BoltzTraP2 26.3.1", "known_error": "In our tests on 28 metals, its plasma frequencies missed the measured ones by 13% in the median and were mostly too high, most of all in the magnets Fe and FeSn, at 1.7 and 2.6 times the measured."}, "notes": ["BoltzTraP2 interpolated the bands from 2642 irreducible k-points. The sums over the Fermi surface are at 300 K, without spin–orbit coupling. The plasma frequency is Drude's, unscreened. All electrons are taken to have one mean free path λ, which isn't calculated. Correlations that make electrons heavier are left out.", "These are the figures of the magnetic order that is given, and can change much with that order.", "The remaining notes are on the crystal's structure and ground state.", "r²SCAN puts the magnetic metals Cr, Fe and Co too low in energy beside many of their compounds, so one that has been made can seem unstable, most of all where that element is among its competing phases.", "The magnetic orders were compared without spin–orbit coupling, which is strong on Ir, and can change which is lowest.", "r²SCAN can give a metal moments that are too large, or that the real one lacks, and can choose the wrong order."], "structure": {"cell": {"a": 4.311, "b": 4.767, "c": 6.483, "alpha": 108.95, "beta": 89.93, "gamma": 116.75}, "sites": [["Co", "1a", 0, 0, 0], ["Co", "1a", 0.0498, 0.7951, 0.2972], ["Co", "1a", 0.2621, 0.2064, 0.7098], ["Co", "1a", 0.5978, 0.198, 0.1972], ["Co", "1a", 0.6548, 0.0133, 0.5056], ["Ni", "1a", 0.4049, 0.8114, 0.8085], ["Ni", "1a", 0.4613, 0.6044, 0.0978], ["Ni", "1a", 0.8052, 0.617, 0.6108], ["Ni", "1a", 0.8587, 0.4033, 0.9025], ["Ir", "1a", 0.2049, 0.4087, 0.4053]], "relaxed_in": "r²SCAN", "starting_structure": "a calculated one from the Alexandria database"}, "values": {"plasma_frequency_eV": 4.44, "rms_fermi_velocity_1e5_m_per_s": 3.38, "resistivity_times_mean_free_path_1e-16_ohm_m2": 11.4, "lowest_plasma_frequency_eV": 4.28, "highest_plasma_frequency_eV": 4.54, "resistivity_times_mean_free_path_along_best_axis_1e-16_ohm_m2": 10.0, "resistivity_times_mean_free_path_along_worst_axis_1e-16_ohm_m2": 12.8, "spin_polarisation_of_current_percent": 64}, "ground_state": {"method": "r²SCAN", "program": "dft", "energy_above_hull_meV_per_atom": 22, "magnetic_order": "ferromagnetic"}, "notes_on_the_results": {"notes": ["The plasma frequency is 4.54 eV at 28° from b, 4.51 at 15° from the normal to the bc plane and 4.28 at 14° from c, with a root mean square of 4.44.", "The resistivity times λ is 10.0 × 10⁻¹⁶ Ω m² at 21° from the normal to the ac plane, 11.7 at 16° from [1−1−1] and 12.8 at 20° from [101], with a harmonic mean of 11.4.", "The mean plasma frequency is 4.03 eV for the majority spin and 1.88 eV for the minority spin, which add in squares. In these sums the two spins have 0.15 and 0.58 states per eV and atom, with root-mean-square velocities of 6.72 and 1.61 × 10⁵ m/s. With one relaxation time, the current's spin polarisation is 64%, in favour of the majority spin."]}, "run_times": {"this_property": ["r²SCAN single point with band energies, 13 runs (10 atoms, 880 k-points, spin-polarised): from 76 s (bands at 377 k-points) to 2.9 min (bands at 378 k-points) on 16 vCPUs (AMD EPYC), summing to 22 min.", "BoltzTraP2, band interpolation and Boltzmann transport, 3 runs (10 atoms): from 34 s (15 bands, 364 irreducible k-points) to 60 s (16 bands, 2,642 irreducible k-points) on 4 vCPUs (AMD EPYC), summing to 2.2 min.", "Together these used 6.0 vCPU-hours."]}}